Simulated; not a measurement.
{"material": "ZrO2 with Cr on 12.5% of the cation sites and compensating vacancies on 3.12% of the O sites, stress-free", "series": ["ZrO2 with 4 X on cation sites and 2 anion vacancies, in a cell of 32 formula units, stress-free: the element X changes", "Fluorite oxides with 4 Cr on cation sites and 2 anion vacancies, in a cell of 32 formula units, stress-free: the host changes", "ZrO2 with 2n Cr on cation sites and n anion vacancies, in a cell of 32 formula units, stress-free: the number n changes"], "method": "Plane-wave PAW DFT in our DFT code, with static nuclei, in a neutral periodic cell of 32 formula units, Zr28Cr4O62. Structures were searched with the learned potential PET-MAD, which also proposed the steps, and relaxed on r²SCAN+rVV10's forces at the k-point (¼, ¼, ¼). Values in r²SCAN, PBEsol and LDA are each relaxed again in that functional, on its own lattice, and HSE06's are single points on the r²SCAN+rVV10 structures. Energies, gaps and charges are taken on four k-points that include Γ, after a search for lower electronic states, which also tries spin in the main method, and in the others if the gap is narrow. A gap is between the last filled and the first empty level there, a defect's included. The smooth cutoff is centred at 570 eV, or 510 eV in HSE06. The cell's edges are free and its angles held. The polar phase's long axis is a, its polar and spacer layers alternate along b, and its polar axis is c. Space groups are those of the pure oxides. The starting state was tested for a plateau by relaxing its atoms further, towards 0.001 eV/Å, and then its cell if they moved, and any fall of over 0.5 meV per formula unit was kept. The reversed states and any minimum on a route weren't tested so. The cations are in one fixed quasi-random arrangement. The moments of Cr start high and parallel, and there is no Hubbard U. The search for lower states seldom changes that order, though opposed moments can lie lower, and by unlike amounts in different structures. Coordinations are Hoppe's effective ones, with their weighted bond lengths. The dopants' and vacancies' sites aren't searched again in the reversed state, so it can differ in energy. Uniform reversal is a climbing elastic band on which the rows of anions along c are held in step, as is the ions' net shift along a and b. The atoms are otherwise free. A barrier is its top over the starting state. That top wasn't tested for a second unstable direction, so a lower way may lie beside it. The polarisation is half the charge that a reversal moves along c, by Berry phases. Those phases, and the images' and the reversed state's energies, are at (¼, ¼, ¼). The steepest slope is the field along c at which the band's own path would run downhill throughout. Nothing is relaxed in a field, so it only estimates the intrinsic coercive field. Real films switch by nuclei and moving walls, at lower fields. The free path holds no atoms, and its barrier depends on the cell's size. It was searched with PET-MAD, on which its way between the saddles rests. The other methods have only the saddle that is highest in the main one.", "known_errors": ["The checks against measurements give mean differences, for r²SCAN+rVV10 unless another method is named. Our marks were set beforehand. A value's is in brackets, and changes between compositions or stresses have to be within 50% of their size, with 80% going the right way.", "The polarisation by the tetragonal route, against spontaneous ones inferred from Y-doped HfO2 films: 12% off on 3 values (mark 20%). This met our marks.", "That polarisation, against √3 times the remanent one of (111) HfO2 films with Ce, Y or Zr: 2.1 times as large on 5 values (mark 20%); the changes are 46% off; 2 of 2 go the right way. This missed our marks. A remanent value counts only the part of a film that is polar and switches.", "The steepest slope of a uniform reversal's energy against its polarisation, on the route where it's least, against the coercive fields along c of (111) HfO2 films with Ce, Y or Zr: 7.7 times as large on 5 values (mark 50%). This missed our marks. Films switch by nuclei and moving walls.", "Barriers have no measured values. Other dopants weren't checked, nor the effects of vacancies or strain.", "VASP's r²SCAN+rVV10 differs by 4% on 22 barriers (of 74 meV per formula unit on average).", "In undoped crystals, on 24 barriers (of 106 meV per formula unit on average), the differences from the RPA are 5% for r²SCAN+rVV10, 7% for r²SCAN, 5% for PBEsol, 9% for LDA and 12% for HSE06.", "The free path is searched twice, the second time harder, and the lower sound one is kept. ", "Our DFT code warns that the Berry phases' mesh is coarse, but 2×2×4 k-points changed 15 polarisations by 0.3% at most.", "Another quasi-random arrangement of the dopants changed 48 uniform barriers by 11% on average, and 37 meV per formula unit at most."], "doubts": ["Some of these results are doubtful; see the notes after them."], "starting_state": {"r²SCAN+rVV10": {"a_b_c_A": [5.237, 5.031, 5.077], "volume_per_cation_site_A3": 33.44, "by_element": {"Cr": {"coordination": 5.8, "bond_A": 2.011, "bader_charge_e": 1.88}, "Zr": {"coordination": 6.5, "bond_A": 2.133, "bader_charge_e": 2.68}, "O": {"coordination": 3.3, "bond_A": 2.117, "bader_charge_e": -1.33}}, "mean_anion_shifts_from_fluorite_A": {"tetragonal_along_a": 0.344, "polar_along_c": 0.239, "antipolar_along_c": 0.27}, "moment_muB": 12.0}, "gap_eV": {"r²SCAN+rVV10": 1.97, "HSE06": 3.84}}, "uniform_reversal": {"by the tetragonal structure": {"motion": "The threefold oxygens go back through their fluorite sites, and the same layers end polar.", "barrier_meV_per_formula_unit": {"r²SCAN+rVV10": 82.0, "r²SCAN": 80.5, "PBEsol": 81.3, "HSE06": 81.0}, "polarisation_uC_per_cm2": {"r²SCAN+rVV10": 38.3, "r²SCAN": 36.2, "PBEsol": 39.2, "LDA": 41.6}, "steepest_slope_as_a_field_there_and_back_MV_per_cm": {"r²SCAN+rVV10": [29.7, 25.8], "r²SCAN": [33.5, 30.6], "PBEsol": [30.3, 26.6], "LDA": [30.6, 22.6]}, "reversed_state's_energy_meV_per_formula_unit": {"r²SCAN+rVV10": 38.2, "r²SCAN": 34.0, "PBEsol": 38.1, "LDA": 44.3}, "r²SCAN+rVV10": {"tetragonal_minimum": "a distorted one, in which only 48% of the Hf and Zr that could have eight bonds keep them", "anions'_mean_travel_against_the_cations_A": 0.425, "effective_charge_of_an_anion_over_that_travel_e": -1.94, "images": {"charge_switched_uC_per_cm2": [0.0, 4.6, 11.4, 19.7, 26.6, 33.1, 37.4, 44.3, 52.2, 63.7, 68.8, 73.9, 76.6], "energy_meV_per_formula_unit": [0.0, 6.1, 10.8, 15.0, 12.7, 8.7, 5.3, 31.9, 68.4, 82.1, 72.6, 53.0, 38.2], "largest_force_left_eV_per_A": 0.07}}, "top": {"r²SCAN+rVV10": {"a_b_c_A": [5.218, 5.069, 5.072], "volume_per_cation_site_A3": 33.54, "by_element": {"Cr": {"coordination": 5.4, "bond_A": 2.01, "bader_charge_e": 1.89}, "Zr": {"coordination": 6.2, "bond_A": 2.125, "bader_charge_e": 2.68}, "O": {"coordination": 3.2, "bond_A": 2.112, "bader_charge_e": -1.33}}, "mean_anion_shifts_from_fluorite_A": {"tetragonal_along_a": 0.301, "polar_along_c": -0.113, "antipolar_along_c": -0.13}, "moment_muB": 12.0}, "gap_eV": {"r²SCAN+rVV10": 2.18, "HSE06": 4.06}}}, "with the layers changing roles": {"motion": "The spacer layers turn polar as the polar ones turn into spacers. Halfway is the Pbcn structure, or the tetragonal one where the antipolar shift vanishes.", "barrier_meV_per_formula_unit": {"r²SCAN+rVV10": 70.9, "r²SCAN": 66.4, "PBEsol": 68.5, "LDA": 63.1, "HSE06": 75.3}, "polarisation_uC_per_cm2": {"r²SCAN+rVV10": 42.5, "r²SCAN": 40.7, "PBEsol": 43.2, "LDA": 44.9}, "steepest_slope_as_a_field_there_and_back_MV_per_cm": {"r²SCAN+rVV10": [12.3, 8.9], "r²SCAN": [12.0, 16.4], "PBEsol": [13.5, 9.0], "LDA": [14.2, 8.4]}, "reversed_state's_energy_meV_per_formula_unit": {"r²SCAN+rVV10": 39.1, "r²SCAN": 38.1, "PBEsol": 36.9, "LDA": 39.0}, "antipolar_shift_near_halfway_A": {"r²SCAN+rVV10": 0.06, "r²SCAN": 0.07, "PBEsol": 0.06, "LDA": 0.05}, "r²SCAN+rVV10": {"anions'_mean_travel_against_the_cations_A": 0.471, "effective_charge_of_an_anion_over_that_travel_e": -1.95, "images": {"charge_switched_uC_per_cm2": [0.0, 2.1, 4.2, 8.5, 15.4, 24.8, 35.4, 46.0, 54.2, 62.6, 70.3, 77.8, 85.1], "energy_meV_per_formula_unit": [0.0, 2.0, 8.3, 17.4, 33.5, 51.5, 60.0, 62.8, 71.0, 69.0, 60.6, 47.1, 39.1], "largest_force_left_eV_per_A": 0.08}}, "top": {"r²SCAN+rVV10": {"a_b_c_A": [5.211, 5.052, 5.06], "volume_per_cation_site_A3": 33.3, "by_element": {"Cr": {"coordination": 5.5, "bond_A": 2.001, "bader_charge_e": 1.88}, "Zr": {"coordination": 6.2, "bond_A": 2.133, "bader_charge_e": 2.68}, "O": {"coordination": 3.2, "bond_A": 2.115, "bader_charge_e": -1.33}}, "mean_anion_shifts_from_fluorite_A": {"tetragonal_along_a": 0.285, "polar_along_c": -0.056, "antipolar_along_c": 0.091}, "moment_muB": 12.0}, "gap_eV": {"r²SCAN+rVV10": 1.69, "HSE06": 3.37}}}, "across the cation planes": {"motion": "The threefold oxygens go on through a plane of cations, by the Pbcm structure. That moves charge the opposite way to the other two routes.", "barrier_meV_per_formula_unit": {"r²SCAN+rVV10": 149.1, "r²SCAN": 152.1, "PBEsol": 142.7, "LDA": 149.0, "HSE06": 165.4}, "polarisation_uC_per_cm2": {"r²SCAN+rVV10": 75.0, "r²SCAN": 75.9, "PBEsol": 74.9, "LDA": 75.7}, "steepest_slope_as_a_field_there_and_back_MV_per_cm": {"r²SCAN+rVV10": [19.7, 21.6], "r²SCAN": [20.2, 21.6], "PBEsol": [19.6, 17.9], "LDA": [20.8, 18.4]}, "reversed_state's_energy_meV_per_formula_unit": {"r²SCAN+rVV10": 23.2, "r²SCAN": 21.8, "PBEsol": 19.8, "LDA": 21.9}, "r²SCAN+rVV10": {"anions'_mean_travel_against_the_cations_A": 0.801, "effective_charge_of_an_anion_over_that_travel_e": -2.02, "images": {"charge_switched_uC_per_cm2": [0.0, 12.1, 29.7, 48.0, 67.4, 86.3, 101.3, 115.5, 129.3, 141.5, 150.1], "energy_meV_per_formula_unit": [0.0, 20.3, 90.2, 122.4, 138.5, 149.3, 139.3, 125.0, 81.4, 34.3, 23.2], "largest_force_left_eV_per_A": 0.07}}, "top": {"r²SCAN+rVV10": {"a_b_c_A": [5.271, 4.956, 5.083], "volume_per_cation_site_A3": 33.2, "by_element": {"Cr": {"coordination": 4.9, "bond_A": 1.965, "bader_charge_e": 1.85}, "Zr": {"coordination": 6.2, "bond_A": 2.126, "bader_charge_e": 2.67}, "O": {"coordination": 3.1, "bond_A": 2.095, "bader_charge_e": -1.32}}, "mean_anion_shifts_from_fluorite_A": {"tetragonal_along_a": 0.345, "polar_along_c": 0.699, "antipolar_along_c": 0.69}, "moment_muB": 12.0}, "gap_eV": {"r²SCAN+rVV10": 1.89, "HSE06": 3.7}}}}, "easiest_uniform_route": {"r²SCAN+rVV10": "with the layers changing roles", "r²SCAN": "with the layers changing roles", "PBEsol": "with the layers changing roles", "LDA": "with the layers changing roles", "HSE06": "with the layers changing roles"}, "lowest_free_path_found": {"search": "PET-MAD relaxed 14 paths, towards 3 reversed states. The one that was kept, by its r²SCAN+rVV10 top, began as the route with the layers changing roles, taken as a moving front. It has 1 high summit in PET-MAD, of which r²SCAN+rVV10 refined 1.", "barrier_meV_per_formula_unit": {"r²SCAN+rVV10": 43.9, "HSE06": 43.9}, "PET-MAD": {"deepest_well_on_the_way_under_both_polar_states_meV_per_formula_unit": 26}, "r²SCAN+rVV10": {"barrier_eV_per_cell": 1.4, "barrier_over_the_lowest_uniform_one": 0.62, "rows_of_oxygen_at_the_top": {"under a fifth of the way": 0, "on their way": 5, "over four fifths of the way": 11}}, "top": {"r²SCAN+rVV10": {"a_b_c_A": [5.275, 5.025, 5.071], "volume_per_cation_site_A3": 33.61, "by_element": {"Cr": {"coordination": 5.4, "bond_A": 1.986, "bader_charge_e": 1.88}, "Zr": {"coordination": 6.3, "bond_A": 2.126, "bader_charge_e": 2.68}, "O": {"coordination": 3.2, "bond_A": 2.11, "bader_charge_e": -1.33}}, "mean_anion_shifts_from_fluorite_A": {"tetragonal_along_a": 0.356, "polar_along_c": -0.182, "antipolar_along_c": 0.232}, "moment_muB": 12.0}, "gap_eV": {"r²SCAN+rVV10": 1.71, "HSE06": 3.38}}}, "changes": {"from": "ZrO2, stress-free", "the barrier to uniform reversal by the tetragonal structure, in meV per formula unit": {"r²SCAN+rVV10": 39.8, "r²SCAN": 39.7, "PBEsol": 39.8, "HSE06": 39.9, "methods_agree_on_the_sign": "yes"}, "the barrier to uniform reversal with the layers changing roles, in meV per formula unit": "Not compared, as the two cases' bands pass by different structures halfway.", "the barrier to uniform reversal across the cation planes, in meV per formula unit": {"r²SCAN+rVV10": 20.0, "r²SCAN": 9.7, "PBEsol": 7.9, "LDA": 18.3, "HSE06": 1.6, "methods_agree_on_the_sign": "too close to tell"}, "the barrier on the lowest free path found, in meV per formula unit": {"r²SCAN+rVV10": 1.7, "HSE06": 3.0, "methods_agree_on_the_sign": "too close to tell among these, but there is no value in r²SCAN, PBEsol and LDA", "note": "The two paths lead to different reversed states, by different routes, which the methods can rank differently. The two paths differ in kind, as only one has its rows in step at its top."}, "the polarisation that reverses by the tetragonal structure, in μC/cm²": {"r²SCAN+rVV10": -15.4, "r²SCAN": -15.5, "PBEsol": -15.3, "LDA": -14.8, "methods_agree_on_the_sign": "yes"}, "the polarisation that reverses across the cation planes, in μC/cm²": {"r²SCAN+rVV10": 8.5, "r²SCAN": 8.1, "PBEsol": 8.7, "LDA": 9.6, "methods_agree_on_the_sign": "yes"}}, "r²SCAN+rVV10_structure_at_the_top_with_the_layers_changing_roles": {"cell_A": [[10.422, 0.0, 0.0], [0.0, 10.104, 0.0], [0.0, 0.0, 10.12]], "fractional_positions": {"Cr": "0.0010 0.0002 0.0259; 0.2177 0.4979 0.2681; 0.5354 0.4915 0.5200; 0.4801 0.7294 0.7500", "Zr": "0.0004 0.0007 0.5176; 0.9945 0.2466 0.2648; 0.9963 0.2464 0.7716; 0.0040 0.5031 0.0182; 0.0001 0.4950 0.5142; 0.9997 0.7567 0.2634; 0.9851 0.7510 0.7611; 0.2490 0.0082 0.2621; 0.2466 0.0189 0.7470; 0.2577 0.2646 0.0338; 0.2596 0.2631 0.5135; 0.2459 0.5047 0.7599; 0.2543 0.7381 0.0286; 0.2625 0.7342 0.5013; 0.5112 0.0159 0.0331; 0.5105 0.9856 0.5274; 0.4946 0.2659 0.2862; 0.4905 0.2531 0.7735; 0.5108 0.5035 0.0182; 0.4980 0.7437 0.2703; 0.7451 0.9994 0.2729; 0.7464 0.9958 0.7788; 0.7550 0.2544 0.0197; 0.7497 0.2446 0.5251; 0.7481 0.5001 0.2712; 0.7456 0.4984 0.7724; 0.7546 0.7617 0.0214; 0.7480 0.7440 0.5211", "O": "0.1464 0.1208 0.1289; 0.0943 0.1095 0.3743; 0.1473 0.1350 0.6269; 0.0895 0.0873 0.8740; 0.1026 0.3759 0.1466; 0.1462 0.3681 0.3949; 0.0961 0.3842 0.6491; 0.1492 0.3737 0.8957; 0.1578 0.6138 0.1340; 0.0940 0.6122 0.3749; 0.1501 0.6284 0.6291; 0.0997 0.6440 0.8891; 0.1041 0.8620 0.1026; 0.1529 0.8643 0.3775; 0.0999 0.8876 0.6618; 0.4008 0.1458 0.1457; 0.3448 0.1298 0.3876; 0.3991 0.1157 0.6440; 0.3474 0.1048 0.9010; 0.3465 0.3961 0.1574; 0.4101 0.3771 0.4224; 0.3383 0.3576 0.6676; 0.3970 0.3790 0.9039; 0.4126 0.6503 0.1146; 0.3350 0.6278 0.3567; 0.4080 0.6075 0.6250; 0.3431 0.6597 0.8669; 0.3533 0.8956 0.1180; 0.4000 0.8720 0.3985; 0.3521 0.8602 0.6688; 0.6516 0.1219 0.1355; 0.5956 0.1222 0.3897; 0.6544 0.0989 0.6325; 0.5974 0.1280 0.8882; 0.6023 0.3762 0.1490; 0.6514 0.3783 0.4009; 0.5957 0.3526 0.6438; 0.6466 0.3779 0.8982; 0.6564 0.6255 0.1361; 0.5935 0.6223 0.3878; 0.6644 0.5901 0.6172; 0.5898 0.6205 0.8697; 0.6044 0.8774 0.1532; 0.6507 0.8757 0.3996; 0.5969 0.8417 0.6433; 0.6356 0.8825 0.9049; 0.8994 0.1413 0.1231; 0.8483 0.1287 0.3847; 0.9027 0.1280 0.6316; 0.8388 0.1458 0.8713; 0.8539 0.3877 0.1427; 0.8959 0.3739 0.3940; 0.8485 0.3706 0.6485; 0.9008 0.3838 0.8951; 0.9068 0.6394 0.1281; 0.8490 0.6322 0.3800; 0.9010 0.6273 0.6332; 0.8426 0.6387 0.8821; 0.8588 0.8873 0.1474; 0.9011 0.8753 0.3966; 0.8466 0.8734 0.6481; 0.9030 0.8872 0.9002"}}, "notes_on_the_results": {"doubts": ["On the route across the cation planes, in r²SCAN+rVV10, r²SCAN, PBEsol and LDA, an atom ends on another site than its own, as when it fills a vacancy. That hop is part of the route's energies and of the charge that it moves.", "r²SCAN+rVV10 found no saddle near the free path's top, which was only relaxed across PET-MAD's path, and wasn't relaxed in other functionals.", "The free path's top lies at 0.73 eV a cell in PET-MAD and 1.41 in r²SCAN+rVV10, where an atom has moved 0.41 Å from the path. So the search is a poor guide here, and it wasn't tested that this saddle still joins the two states."]}, "run_times": ["tighter r²SCAN+rVV10 relaxations of the phases in our DFT code, 12 runs (94 atoms): 149 to 756 s each on 8 vCPUs (Intel Xeon).", "one route's r²SCAN+rVV10 relaxations and elastic bands in our DFT code, with starts and steps from PET-MAD, 4 runs (94 atoms): 4,152 to 16,145 s each on 8 vCPUs (AMD EPYC, Intel Xeon).", "a search for paths with PET-MAD, and its r²SCAN+rVV10 saddles in our DFT code, 2 runs (94 atoms): 2,194 to 6,961 s each on 16 vCPUs (Intel Xeon).", "r²SCAN+rVV10 single points in our DFT code, with a search for lower electronic states and Bader charges (94 atoms): 5,073 s on 8 vCPUs (Intel Xeon).", "the phases, bands and saddle relaxed again in r²SCAN, in our DFT code, with steps from PET-MAD (94 atoms): 6,639 s on 8 vCPUs (AMD EPYC).", "tighter r²SCAN relaxations of the phases in our DFT code (94 atoms): 328 s on 8 vCPUs (AMD EPYC).", "r²SCAN single points in our DFT code, with a search for lower electronic states (94 atoms): 2,153 s on 8 vCPUs (Intel Xeon).", "the phases, bands and saddle relaxed again in PBEsol, in our DFT code, with steps from PET-MAD (94 atoms): 5,738 s on 8 vCPUs (Intel Xeon).", "tighter PBEsol relaxations of the phases in our DFT code (94 atoms): 297 s on 8 vCPUs (Intel Xeon).", "PBEsol single points in our DFT code, with a search for lower electronic states (94 atoms): 595 s on 8 vCPUs (AMD EPYC).", "the phases, bands and saddle relaxed again in LDA, in our DFT code, with steps from PET-MAD (94 atoms): 4,478 s on 8 vCPUs (Intel Xeon).", "tighter LDA relaxations of the phases in our DFT code (94 atoms): 272 s on 8 vCPUs (Intel Xeon).", "LDA single points in our DFT code, with a search for lower electronic states (94 atoms): 1,253 s on 8 vCPUs (Intel Xeon).", "HSE06 single points in our DFT code, with a search for lower electronic states (94 atoms): 4,376 s on 16 vCPUs (AMD EPYC).", "r²SCAN+rVV10 single points in our DFT code, with a search for lower electronic states and Berry phases (94 atoms): 2,381 s on 16 vCPUs (AMD EPYC).", "r²SCAN single points in our DFT code, with a search for lower electronic states and Berry phases (94 atoms): 8,614 s on 8 vCPUs (Intel Xeon).", "PBEsol single points in our DFT code, with a search for lower electronic states and Berry phases (94 atoms): 3,892 s on 8 vCPUs (Intel Xeon).", "LDA single points in our DFT code, with a search for lower electronic states and Berry phases (94 atoms): 2,252 s on 8 vCPUs (Intel Xeon).", "r²SCAN+rVV10 single points in our DFT code, with a search for lower electronic states (94 atoms): 256 s on 16 vCPUs (AMD EPYC)."]}